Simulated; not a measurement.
{"formula": "CaBi2O4", "space_group": "C2/m", "property": "point defect", "of": {"defect": "interstitial Ca"}, "method": {"name": "r²SCAN supercell at one k-point, searched from several starting structures in PBEsol, relaxed in VASP, given its energies by single points in our DFT code, corrected for its size, and set against HSE06's band edges", "program": "VASP 6.6.1 for the supercells' structures, with our DFT code for their energies, our DFT code for the band edges and the permittivity, and pydefect 0.10.1 for the correction", "known_error": "This sort of defect wasn't checked systematically, but donors' levels deeper than 0.1 eV were 0.4 eV from measured ones on average, and anion vacancies' 0.6 eV; formation energies were 0.5 eV off for Schottky and Frenkel pairs, nearly all in halides, and a like calculation of neutral oxygen vacancies was 0.8 eV off. All those tests but the oxygen vacancies' had VASP's energies for the supercells, and not our DFT code's. The cells weren't relaxed again in our DFT code, which would usually change the energies only slightly."}, "notes": ["Charges from +2 to 0 were calculated, in a supercell of 56 atoms whose images lie 9.7 Å apart. There, at one mean-value k-point, away from Γ, VASP relaxed six defect structures with PBEsol, and then, with r²SCAN, the best at each charge that the defect held. A relaxation stops, often at its first step in the second functional, once it is predicted to gain under 4 meV more in the first or 8 meV in the second, and that gain is counted. One that runs out of steps may have up to 50 meV left. The size correction (after Kumagai and Oba) uses a static permittivity of 7 to 43 by axis.", "Only its likeliest places were calculated, so a lower one may have been missed. Only the nearest neighbours are listed, so longer bonds may be left out. In such a compound of Bi, HSE06's gap may be too wide as well as too narrow, and the levels' depths err with it. The edges' error also passes into the formation energies of charged states, and of those with a shallow or localised carrier."], "caution": "Some of these results are doubtful; see the notes after them.", "values": {"host_band_gap_eV": 2.91, "stable_charges": [2, 1, 0], "further_charges_may_be_stable": true, "transition_levels": [{"charges": "+2/+1", "above_valence_band_eV": 2.85, "below_conduction_band_eV": 0.06, "kind": "shallow donor"}, {"charges": "+1/0", "above_valence_band_eV": 2.9, "below_conduction_band_eV": 0.02, "kind": "shallow donor"}], "formation_energy_with_fermi_level_at_valence_band_top_eV": {"+2": -1.66, "+1": 1.19, "0": 4.08}, "formation_energy_with_fermi_level_in_mid_gap_eV": 1.25, "growth_for_these_energies": {"favours_the_defect": "most", "chemical_potentials_from_elements_at_0_K_eV": {"Ca": -4.48}, "in_equilibrium_with": ["the phases into which the crystal would decompose, in its place", "elemental Bi", "solid Bi₂O₃ from the Materials Project", "solid Ca₄Bi₆O₁₃ from the Materials Project"]}, "opposite_growth": {"chemical_potentials_from_elements_at_0_K_eV": {"Ca": -5.52}, "in_equilibrium_with": ["the phases into which the crystal would decompose, in its place", "O₂ gas at 1000 K and 1 bar", "solid Bi₂O₃ from the Materials Project", "solid Ca₄Bi₆O₁₃ from the Materials Project"], "adds_to_formation_energy_eV": 1.04}}, "structure": {"cell": {"a": 11.241, "b": 3.519, "c": 6.653, "beta": 112.82}, "sites": [["Ca", "2a", 0, 0, 0], ["Bi", "4i", 0.2131, 0, 0.7294], ["O", "4i", 0.1831, 0, 0.3236], ["O", "4i", 0.368, 0, 0.0434]], "relaxed_in": "r²SCAN", "starting_structure": "a calculated one from the Alexandria database"}, "ground_state": {"method": "r²SCAN", "program": "our DFT code", "energy_above_hull_meV_per_atom": 27, "magnetic_order": "none"}, "notes_on_the_results": {"notes": ["Aligned by the mean electrostatic potential, HSE06's valence-band top lies 0.47 eV below r²SCAN's, and its conduction-band bottom 0.25 eV above r²SCAN's, whose gap is 2.19 eV with the supercell's settings. These values leave out spin–orbit coupling, which narrows the ground state's gap by 0.07 eV. Unless it is said below, a deep level stays put while those edges move, so its depth changes by that edge's shift.", "The formation energies and levels are from single points in our DFT code with r²SCAN, at the same k-point, on the structures that VASP relaxed: the perfect cell's and the defect's at a charge of +2. The elements' energies are our DFT code's too, as the chemical potentials are. The structures, the spins, the orbitals that decide which states count and the band masses are VASP's. So are r²SCAN's own gap and band edges above.", "The level (+2/+1) is shallow: no deeper state of its electron was found by a search that began in PBEsol, and a hydrogen-like model with a calculated band mass of 0.5 free-electron masses binds it by roughly 0.063 eV. The level (+1/0) is shallow: no deeper state of its electron was found by a search that began in PBEsol, and a hydrogen-like model with a calculated band mass of 0.5 free-electron masses binds it by roughly 0.016 eV.", "At a charge of +2, it has 4 O at 2.22 to 2.65 Å.", "These energies put the crystal 14 meV per atom above its competing phases of other formulas, which is within the functional's error, so it is taken as level with them, which narrows the chemical potentials' range or fixes them. From its element at 0 K, whatever else that would form, it costs 4.48 eV less.", "No run was made at a negative charge, since the search stops where PBEsol shows no level of the defect's own for more electrons, so such a state isn't ruled out.", "O₂ is taken as no richer than at 1000 K and 1 bar, and all else is at 0 K. With the Fermi level less than 0.83 eV above the valence-band top its energy is below zero, so it would form until it had pushed the Fermi level back.", "The remaining notes are on the crystal's structure and ground state.", "The crystal lies 27 meV per atom above another structure of this formula, one from the Materials Project in space group C2/c.", "Without spin–orbit coupling, a wide gap in r²SCAN of an oxide of Bi is typically within about 10% of the measured edge of absorption."]}, "run_times": {"this_property": ["Our DFT code, r²SCAN single point (7 atoms, 80 k-points): 6 s on 4 vCPUs (AMD EPYC).", "Our DFT code, HSE06 single point with band energies (7 atoms, 80 k-points, bands at 2 k-points): 36 s on 16 vCPUs (AMD EPYC).", "Our DFT code, r²SCAN single point with band energies (7 atoms, 225 k-points, bands at 4 k-points): 9 s on 4 vCPUs (AMD EPYC).", "Our DFT code, r²SCAN DFPT Γ-point phonons, permittivity and Born charges with their ground state (7 atoms, 120 k-points, further k-points of its own for the field's response): 20 s on 16 vCPUs (AMD EPYC).", "pydefect, finite-size charge corrections, 5 runs: 2 to 3 s each on 4 vCPUs (AMD EPYC), summing to 12 s.", "Our DFT code, r²SCAN single point, 2 runs (1 k-point): 23 s (56 atoms) and 77 s (57 atoms, charged cell) on 4 vCPUs (Intel Xeon).", "Its runs, timed or not, include those on the perfect crystal, and any on an element, but not those behind its hull of competing phases."]}}